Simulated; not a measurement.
{"material": "amorphous Ta₇₆Nb₂₄ oxide", "family": "optical oxide films and glasses", "design": {"base": "Ta", "second": "Nb", "second_percent": 24, "third": null, "third_percent": 0, "fourth": null, "fourth_percent": 0}, "nominal_atomic_percent": {"Nb": 6.86, "O": 71.43, "Ta": 21.71}, "method": "One cell of this glass, which learned potentials quenched from the melt and DFT then relaxed. One cell's values scatter about the glass's. Springs kept the hot anions from pairing. So fast a quench leaves more disorder than a real glass has, and the composition may really crystallise or unmix. VASP then calculated the cells in r²SCAN+rVV10 at one k-point, without spin. A cell counts as relaxed if no force is over 0.15 eV/Å. A learned potential proposes how the ions follow a strain or a field, and directions in which it slides are pinned. That can leave one cell's modulus a fifth too high. The moduli are Voigt's averages, an upper bound. Neighbours are counted within 1.32 times the cation's usual distance to its three nearest anions, and their means are over the cations. The mean bond length averages each kind of bond's median. The formation energy is from the elements' crystals and molecules, whose runs had their own cutoff and k-meshes, with no correction. The electrons' responses are plain r²SCAN's. The spectrum is of independent electrons on a finer mesh, with the empty bands raised by HSE06's shift. Tauc's line is fitted where α is 30,000 to 200,000 per cm, and no gap is given where it ends well below the cells' lowest transitions. The index is at 633 nm, from ε∞ in a finite field, with that spectrum's dispersion.", "check_against_measurements": {"summary": "Against measurements on dense films and bulk glasses of oxides and oxynitrides, this method's mean error, and its root-mean-square error in a change, were: density 1% low and 5% (45 cases); Young's modulus 18% low and 21% (29 cases); index 1% high and 3% (34 cases); dielectric constant κ 3% low and 37% (76 cases); Tauc gap 13% low and 23% (31 cases, and 1 with no value). Over amorphous materials of all sorts, they were 1% high and 2% for 50 bond lengths, and 1% high and 13% for 53 coordination numbers. No formation energy or thermal conductivity was compared.", "properties": {"density": {"bar": "met", "least_change_taken_as_resolved": "12%"}, "Young's modulus": {"bar": "missed, with an error in a change of 21% (23% among films), against a bar of 11% and 64% for predicting no change", "least_change_taken_as_resolved": "26%"}, "refractive index": {"bar": "missed, with an error in a change of 4.1% among films, against a bar of 3.5% and 19% for predicting no change", "least_change_taken_as_resolved": "7%"}, "dielectric constant κ": {"bar": "missed, with an error in a change of 37% (45% among films), against a bar of 15% and 90% for predicting no change", "least_change_taken_as_resolved": "57%"}, "Tauc gap": {"bar": "missed, with an error in a change of 23%, against a bar of 9% and 39% for predicting no change", "least_change_taken_as_resolved": "26%"}, "mean bond length": {"bar": "missed, with an error in a change of 2.7% among films, against a bar of 2% and 22% for predicting no change", "least_change_taken_as_resolved": "4%"}, "mean coordination number": {"bar": "missed, with an error in a change of 13% (15% among films), against a bar of 10% and 69% for predicting no change", "least_change_taken_as_resolved": "17%"}}}, "atoms_in_the_cell": {"Nb": 7, "O": 70, "Ta": 21}, "density_g_per_cm3": 6.538, "youngs_modulus_gpa": 95.648, "mean_coordination": 5.607, "mean_bond_length_angstrom": 1.963, "formation_energy_ev_per_atom": -2.968, "static_dielectric_constant": 22.778, "refractive_index": 2.128, "tauc_gap_ev": 4.215, "bulk_modulus_gpa": 67.473, "shear_modulus_gpa": 37.843, "electronic_dielectric_constant": 4.318, "hse06_gap_between_levels_at_gamma_ev": 4.166, "failures": [], "structure_from_the_learned_potential": {"cubic_cell_side_angstrom": 11.227, "positions_angstrom": {"Nb": [[2.39, 3.088, 7.509], [10.277, 1.754, 8.627], [6.115, 5.802, 10.74], [6.801, 3.904, 2.549], [7.445, 3.07, 9.068], [0.568, 11.216, 11.095], [1.285, 6.378, 7.408]], "O": [[1.589, 0.849, 1.214], [5.417, 6.185, 8.977], [5.945, 7.28, 6.666], [2.344, 8.624, 3.552], [7.53, 8.697, 4.816], [2.388, 1.737, 6.232], [10.62, 4.251, 10.664], [1.993, 10.668, 10.119], [5.782, 3.703, 9.986], [1.73, 6.113, 9.238], [9.897, 9.436, 6.434], [1.971, 0.567, 4.063], [9.452, 3.518, 8.492], [9.163, 6.921, 2.246], [0.273, 3.067, 1.644], [6.004, 1.544, 8.983], [10.646, 6.839, 10.365], [5.032, 4.283, 2.881], [3.915, 3.135, 0.595], [10.66, 5.931, 7.753], [8.275, 2.731, 10.757], [0.22, 2.43, 4.238], [6.823, 2.006, 2.13], [7.058, 5.971, 3.107], [0.497, 7.287, 1.605], [8.085, 3.873, 4.014], [4.394, 10.895, 4.055], [0.677, 2.621, 8.333], [7.03, 7.356, 11.103], [4.582, 5.909, 0.633], [4.31, 0.353, 10.771], [2.607, 5.997, 2.993], [9.468, 1.262, 1.645], [8.495, 6.35, 5.139], [8.9, 9.871, 2.822], [4.846, 0.515, 6.707], [5.787, 9.608, 7.834], [7.737, 0.401, 4.125], [10.436, 11.048, 4.45], [6.921, 10.569, 1.077], [0.031, 9.842, 0.907], [8.003, 5.289, 9.661], [5.231, 7.9, 3.738], [6.829, 4.172, 7.567], [3.48, 8.961, 8.864], [1.571, 4.584, 6.769], [3.989, 9.581, 1.439], [10.995, 5.57, 3.792], [0.812, 8.311, 7.983], [3.469, 6.624, 7.176], [3.091, 2.435, 9.208], [9.062, 4.249, 1.861], [8.312, 1.409, 8.317], [8.998, 8.937, 0.335], [1.989, 5.184, 0.566], [1.49, 10.647, 6.392], [1.275, 7.044, 5.569], [7.768, 10.947, 6.447], [5.398, 9.093, 10.502], [10.796, 10.839, 9.084], [2.457, 8.142, 11.114], [10.705, 1.57, 10.547], [10.902, 8.407, 3.699], [2.735, 3.259, 2.898], [3.688, 9.332, 5.998], [10.634, 0.912, 6.902], [7.635, 10.326, 9.399], [5.709, 5.312, 5.331], [4.091, 3.917, 7.292], [6.821, 4.606, 0.837]], "Ta": [[3.474, 4.79, 1.796], [5.368, 5.299, 7.2], [8.687, 10.112, 4.945], [9.847, 5.399, 9.403], [1.42, 2.067, 2.71], [10.077, 8.507, 1.934], [3.45, 0.004, 5.674], [1.267, 6.725, 11.064], [3.654, 9.677, 10.703], [7.282, 9.313, 10.928], [7.923, 0.449, 2.277], [4.499, 2.189, 10.356], [1.059, 7.035, 3.703], [0.418, 0.882, 5.255], [4.397, 8.298, 7.395], [6.656, 6.893, 4.72], [9.11, 5.482, 3.575], [6.689, 11.21, 7.917], [9.824, 3.039, 0.709], [0.089, 9.901, 7.507], [4.023, 9.21, 3.225]]}}, "structure_relaxed_by_dft": {"cubic_cell_side_angstrom": 11.226, "positions_angstrom": {"Nb": [[2.422, 3.028, 7.417], [10.313, 1.711, 8.536], [6.088, 5.772, 10.665], [6.816, 3.907, 2.506], [7.489, 3.128, 8.997], [0.496, 11.223, 11.014], [1.447, 6.423, 7.403]], "O": [[1.508, 0.988, 1.022], [5.381, 6.372, 8.792], [6.0, 7.221, 6.526], [2.364, 8.585, 3.716], [7.546, 8.697, 4.731], [2.451, 1.581, 6.179], [10.605, 4.24, 10.654], [1.949, 10.68, 10.051], [5.744, 3.848, 9.807], [1.812, 6.211, 9.292], [9.871, 9.395, 6.429], [1.747, 0.429, 3.714], [9.487, 3.506, 8.446], [9.167, 6.959, 2.289], [0.157, 3.116, 1.693], [6.109, 1.586, 9.094], [10.634, 6.831, 10.383], [5.038, 4.33, 2.787], [3.966, 3.214, 0.507], [10.784, 5.893, 7.793], [8.205, 2.778, 10.711], [0.358, 2.482, 4.306], [6.796, 2.025, 2.094], [7.048, 5.975, 3.039], [0.481, 7.308, 1.658], [8.027, 3.864, 3.992], [4.285, 10.92, 4.339], [0.727, 2.562, 8.304], [7.046, 7.346, 10.863], [4.551, 5.955, 0.525], [4.272, 0.398, 10.716], [2.599, 6.016, 2.973], [9.422, 1.261, 1.588], [8.441, 6.342, 5.107], [8.938, 9.935, 2.854], [4.929, 0.379, 7.116], [5.977, 9.435, 8.083], [7.643, 0.398, 4.159], [10.335, 11.155, 4.495], [6.872, 10.521, 1.211], [0.014, 9.876, 0.908], [7.992, 5.265, 9.538], [5.242, 8.015, 3.622], [6.883, 4.164, 7.413], [3.557, 8.871, 9.056], [1.619, 4.551, 6.802], [3.75, 9.856, 1.572], [10.979, 5.549, 3.773], [0.851, 8.316, 7.932], [3.448, 6.576, 7.143], [3.137, 2.462, 9.127], [8.964, 4.261, 1.829], [8.326, 1.424, 8.226], [8.939, 8.932, 0.446], [1.94, 5.174, 0.565], [1.543, 10.512, 6.317], [1.223, 6.979, 5.573], [7.716, 10.862, 6.506], [5.324, 9.112, 10.835], [10.755, 10.817, 9.076], [2.378, 8.213, 0.005], [10.61, 1.584, 10.488], [10.915, 8.446, 3.753], [2.754, 3.246, 2.781], [3.885, 9.189, 6.353], [10.765, 0.79, 6.893], [7.689, 10.439, 9.586], [5.617, 5.304, 5.176], [4.128, 3.842, 7.146], [6.795, 4.669, 0.76]], "Ta": [[3.465, 4.82, 1.757], [5.398, 5.233, 7.028], [8.671, 10.139, 4.958], [9.869, 5.386, 9.353], [1.39, 2.083, 2.629], [10.108, 8.549, 1.975], [3.557, 10.996, 6.06], [1.245, 6.74, 11.068], [3.573, 9.744, 10.826], [7.241, 9.296, 10.998], [7.896, 0.445, 2.309], [4.533, 2.23, 10.295], [1.036, 7.024, 3.699], [0.542, 0.834, 5.145], [4.651, 8.064, 7.796], [6.621, 6.949, 4.628], [9.092, 5.493, 3.556], [6.743, 11.182, 8.039], [9.768, 3.035, 0.678], [0.071, 9.897, 7.47], [3.955, 9.315, 3.309]]}}, "run_times": ["melt and quench on the learned potential PET-MAD-S 1.6 (with VASP's single points, to correct its pressure), 6 runs (98 atoms): 5,061 to 9,386 s each on 4 vCPUs (AMD EPYC, Intel Xeon).", "r²SCAN+rVV10 relaxation in VASP, 6 runs (98 atoms): 424 to 1,188 s each on 16 vCPUs (AMD EPYC, Intel Xeon).", "r²SCAN response to a field in VASP, 4 runs (98 atoms): 1,838 to 2,974 s each on 16 vCPUs (AMD EPYC, Intel Xeon).", "r²SCAN+rVV10 force constants in VASP, 4 runs (98 atoms): 583 to 805 s each on 16 vCPUs (AMD EPYC).", "r²SCAN+rVV10 elastic constants in VASP, 6 runs (98 atoms): 1,025 to 1,650 s each on 16 vCPUs (AMD EPYC, Intel Xeon).", "HSE06 levels in VASP, 4 runs (98 atoms): 252 to 309 s each on 16 vCPUs (AMD EPYC, Intel Xeon).", "r²SCAN optical spectrum in VASP, 4 runs (98 atoms): 658 to 973 s each on 16 vCPUs (AMD EPYC, Intel Xeon).", "r²SCAN response to a field in VASP (again, by damped steps, as the Born charges had missed their sum rule) (98 atoms): 5,507 s on 16 vCPUs (AMD EPYC)."]}